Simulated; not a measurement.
{"formula": "ZnS", "space_group": "P6_3mc", "property": "point defect", "of": {"defect": "Li on Zn's site"}, "method": {"name": "HSE06 supercell at one k-point, with the atoms relaxed from where r²SCAN left them after a search in PBEsol, and corrected for its size, with r²SCAN's changes of energy in a larger supercell of 96 atoms", "program": "VASP 6.6.1, with our DFT code for the band gap and the permittivities, and pydefect 0.10.1 for the correction", "known_error": "Only two deep acceptors' levels were checked, which were 0.06 and 0.13 eV deeper than measured; it binds localised holes less deeply than our study in r²SCAN, by up to 2 eV in the widest gaps; those tests had no larger supercell and no relaxation in the hybrid."}, "notes": ["Charges from +1 to −1 were calculated, in a supercell of 48 atoms whose images lie 9.8 Å apart. There, at one mean-value k-point, away from Γ, VASP relaxed eleven defect structures with PBEsol, and then, with r²SCAN, the best at each charge that the defect held. A relaxation stops, often at its first step in the second functional, once it is predicted to gain under 4 meV more in the first or 8 meV in the second, and that gain is counted. One that runs out of steps may have up to 50 meV left. The size correction (after Kumagai and Oba) uses a static permittivity of 8.2 to 8.8 by axis.", "This Li has no valence electron left to give once the defect's charge is −1, so at +1 the further holes are on the host's atoms. Only the nearest neighbours are listed, so longer bonds may be left out.", "The remaining notes are on the crystal's structure and ground state.", "The gap in r²SCAN is typically 20 to 30% too narrow, by our tests."], "caution": "Some of these results are doubtful; see the notes after them.", "values": {"host_band_gap_eV": 3.44, "stable_charges": [1, 0, -1], "further_charges_may_be_stable": true, "transition_levels": [{"charges": "+1/0", "above_valence_band_eV": 0.12, "below_conduction_band_eV": 3.32}, {"charges": "0/-1", "above_valence_band_eV": 0.16, "below_conduction_band_eV": 3.28, "kind": "shallow acceptor"}]}, "measured": ["Measured on ZnS (phase not stated): defect level above the valence band 150 meV (for Li, acceptor)."], "structure": {"cell": {"a": 3.806, "c": 6.245}, "sites": [["Zn", "2b", "1/3", "2/3", 0], ["S", "2b", "1/3", "2/3", 0.3743]], "relaxed_in": "r²SCAN", "starting_structure": "a measured one from the Crystallography Open Database"}, "ground_state": {"method": "r²SCAN", "program": "our DFT code", "energy_above_hull_meV_per_atom": 0, "magnetic_order": "none"}, "notes_on_the_results": {"notes": ["VASP then relaxed the perfect cell and three of the defect's structures in HSE06, on the same lattice. The perfect cell's atoms hardly moved. The valence-band top is the perfect cell's highest level, moved by r²SCAN's step from its k-point to the true top, and the gap of 3.4 eV is HSE06's by our DFT code.", "With r²SCAN, VASP also relaxed the states that are stable or nearly so in a larger supercell, of 96 atoms whose images lie 12.5 Å apart, and corrected them likewise. That changed their energies by +0.06 eV at +1, +0.01 eV at 0 and +0.01 eV at −1. HSE06 wasn't run in that cell, and its energies at those charges are given the same changes.", "As the Fermi level rises through the gap, the defect's charge goes from +1 to 0, then −1. (+1/0) lies 0.12 eV above the valence-band top and 3.32 eV below the conduction-band bottom. (0/−1) is shallow: no deeper state of its hole was found, and a hydrogen-like model with a calculated band mass of 0.84 free-electron masses binds it by roughly 0.16 eV.", "Counting from the valence-band top, the study from r²SCAN's energies, in the same gap, has (0/−1) at 0.19 eV. That study's energy at a charge of 0 isn't plain r²SCAN's, whose self-interaction tends to spread a carrier. The trapped hole's energy is taken from its orbital, as calculated in the same structure without that carrier.", "At a charge of −1, it has 4 S at 2.36 Å, where Zn had 4 S at 2.33 Å. At a charge of +1, it has 4 S at 2.22 to 2.36 Å, where Zn had 4 S at 2.33 Å, and lies 0.5 Å off the site, and 2 S atoms have moved 0.9 Å off their sites, and two S have formed a bond of 2.09 Å.", "In HSE06 some of the charge is in a band at a charge of 0, so that state is left out.", "The defect's own relaxation in HSE06 gained 0.03 eV at +1 and 0.01 eV at −1.", "These further numbers aren't settled. A state at a charge of 0 isn't counted, since some of the charge is in a band. If it is counted, then by HSE06's own states, at +1, 0 and −1, (+1/0) lies 0.08 eV above the valence-band top, and (0/−1) lies 0.20 eV above the valence-band top. The energy of so spread a hole depends on the cell. At its one k-point, the perfect crystal's highest filled level lies 0.21 eV below the valence-band top, and the hole gains up to 0.14 eV by exchange with itself.", "No starting structure put a second hole into the first one's distortion, so a state with two may lie lower than any here, which would deepen its level or add one.", "A shallow level's depth isn't the hybrid's own, since the model takes its mass and permittivity from the study in r²SCAN. HSE06 often makes so wide a gap too narrow, by a few tenths of an eV or, in the widest, by over 2 eV, so levels may lie further from one edge or both than is given, and one just inside the true gap may be missed.", "Another form of this crystal is 3 meV per atom lower, so this one may be unstable to a distortion that this supercell can't hold."]}, "run_times": {"this_property": ["Our DFT code, r²SCAN single point (4 atoms, 144 k-points): 4 s on 4 vCPUs (Intel Xeon 6975P-C).", "Our DFT code, HSE06 single point (4 atoms, 144 k-points): 5 s on 16 vCPUs (AMD EPYC).", "Our DFT code, r²SCAN single point with band energies (4 atoms, 320 k-points, bands at 4 k-points): 2 s on 4 vCPUs (AMD EPYC 9R45).", "Our DFT code, r²SCAN DFPT Γ-point phonons, permittivity and Born charges with their ground state (4 atoms, 245 k-points, further k-points of its own for the field's response): 39 s on 4 vCPUs (Intel Xeon Platinum 8488C).", "pydefect, finite-size charge corrections, 18 runs: 2 to 5 s each on 4 vCPUs (AMD EPYC), summing to 52 s.", "Its runs, timed or not, include those on the perfect crystal, and the semilocal search for the defect's structures."]}}